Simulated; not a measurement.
{"formula": "Na2InAlS4", "space_group": "I-4", "property": "band gap under pressure", "method": {"name": "r²SCAN+rVV10, from cells of slightly less and more volume with the shape and atoms relaxed, at 0 K", "program": "dft", "known_error": "In our tests of r²SCAN on nine mostly stiff crystals without moments, the gap's dE/d ln V was on average 1.0 eV from the measured one and its dE/dP 7 meV per GPa, though a soft crystal's error per GPa can be many times that."}, "notes": ["The remaining notes are on the crystal's structure and ground state.", "The gap in r²SCAN+rVV10 is typically 20 to 30% too narrow, by our tests."], "caution": "Some of these results are doubtful; see the notes after them.", "values": {"gap_slope_with_pressure_meV_per_GPa": 19.6, "gap_slope_with_log_volume_eV": -0.54, "least_direct_gap_slope_with_log_volume_eV": -0.54, "hydrostatic_bulk_modulus_GPa": 27.6}, "structure": {"cell": {"a": 6.412, "c": 9.293}, "sites": [["Na", "2a", 0, 0, 0], ["Na", "2c", 0, 0.5, 0.25], ["In", "2b", 0, 0, 0.5], ["Al", "2d", 0, 0.5, 0.75], ["S", "8g", 0.1995, 0.266, 0.6326]], "relaxed_in": "r²SCAN+rVV10", "starting_structure": "a calculated one, made by putting other elements into a structure from the Materials Project or the Crystallography Open Database and relaxing it with the learned potential PET-OMat"}, "ground_state": {"method": "r²SCAN+rVV10", "program": "dft", "energy_above_hull_meV_per_atom": 36, "band_gap_eV": 3.21, "magnetic_order": "none"}, "notes_on_the_results": {"notes": ["With 2% less and more volume (steps of 0.02 in ln V), and the shape and atoms relaxed, the pressure changes by +0.55 and −0.55 GPa, which is a bulk modulus of 27.6 GPa. Each 1% of volume changes a by −0.12% and c by 1.23%.", "The r²SCAN+rVV10 gap changes by +7 meV when squeezed and by −15 meV when stretched, so dE/d ln V is −0.54 eV and dE/dP is 19.6 meV per GPa. The two sides differ, so that slope is rough.", "The gap stays direct, so the least direct gap has nearly the same slope.", "A slope of under 1 eV in the volume is within the method's error, so even its sign is unsure."]}, "run_times": {"this_property": ["r²SCAN+rVV10 relaxation in a fixed cell, 5 runs (8 atoms, 6×6×6 k-mesh): from 5 s (2 steps) to 15 s (3 steps) on 16 vCPUs, summing to 50 s.", "r²SCAN+rVV10 single point with band energies, 3 runs (8 atoms, 4×4×4 k-mesh, bands at 44 k-points): 9 s each on 4 vCPUs (Intel Xeon), summing to 27 s.", "Together these used 15 vCPU-minutes."]}}